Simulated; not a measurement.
{"formula": "SrCO3", "space_group": "Pnma", "property": "the formation energy and the cohesive energy", "method": {"name": "the RPA on formation and cohesion, starting from the crystal as relaxed in r²SCAN", "program": "VASP 6.6.1", "as_run": ["VASP calculated the energy by the RPA, with exact exchange, on r²SCAN's orbitals, for the structure that r²SCAN relaxed, and moved no atom."], "by_quantity": ["formation energy, cohesive energy: RPA"], "in_general": "Exact exchange plus correlation in the random-phase approximation (RPA), on r²SCAN's orbitals, for the relaxed crystal, its elements and most free atoms, without vibrations. It takes metals and magnets. In our tests it missed 41 measured formation enthalpies by 0.05 eV per atom on average, and r²SCAN by 0.07. Twelve light insulators' cohesive energies were 0.1 to 0.4 eV per atom below the measurements in Goldzak et al. (2022). VASP gives the exchange and correlation energies. In a second check, our DFT code repeats them for the crystal and most elements, but no free atom. Our own scripts combine and extrapolate runs with several cutoffs, k-meshes, boxes and frozen cores.", "caveats": ["In our tests the RPA bound most nonmagnetic oxides and fluorides too weakly, usually by under 0.1 eV per atom, and at worst by about 0.2.", "The error is judged from the changes with the k-mesh and from tests against a second program. The cohesive energy's error also has an allowance for the free atoms, which is largest, and partly a guess, for an open d shell. Both errors leave out the RPA's own error.", "The RPA's orbitals, r²SCAN's and not PBEsol's, were chosen here partly because they matched measured energies and volumes slightly better, in tests that may have included this crystal."]}, "notes": ["VASP calculated the energy by the RPA, with exact exchange, on r²SCAN's orbitals, for the structure that r²SCAN relaxed, and moved no atom.", "The error is judged from the changes with the k-mesh and from tests against a second program. The cohesive energy's error also has an allowance for the free atoms, which is largest, and partly a guess, for an open d shell. Both errors leave out the RPA's own error. Between two forms of one formula the elements cancel, which usually leaves an error of 0.01 to 0.025 eV per atom. The calculations went as far as 18 k-points for SrCO₃."], "values": {"formation_energy_by_the_RPA_in_eV_per_atom": -2.47, "cohesive_energy_by_the_RPA_in_eV_per_atom": 5.67}, "structure": {"cell": {"a": 5.992, "b": 5.115, "c": 8.43}, "sites": [["Sr", "4c", 0.2434, 0.25, 0.0837], ["C", "4c", 0.0868, 0.25, 0.7415], ["O", "4c", 0.0962, 0.25, 0.5892], ["O", "8d", 0.0874, 0.0321, 0.8183]], "relaxed_in": "r²SCAN", "starting_structure": "a measured one from the Crystallography Open Database"}, "notes_on_the_results": {"notes": ["Formation energy by the RPA: −2.47 ± 0.03 eV per atom, from fcc Sr (space group Fm-3m), graphite (space group P6_3/mmc) and O₂ molecules, whose energies were found beforehand. Solid Sr and C are as r²SCAN+rVV10 relaxed them.", "r²SCAN itself gives a formation energy of −2.464 eV per atom. In our tests the RPA bound most nonmagnetic oxides and fluorides too weakly, usually by under 0.1 eV per atom, and at worst by about 0.2.", "Cohesive energy by the RPA: 5.67 ± 0.05 eV per atom, from free atoms, without zero-point motion. For comparison, it gives 1.53 for fcc Sr, 7.10 for graphite and 2.46 for O₂ molecules, in eV per atom.", "r²SCAN itself gives a cohesive energy of 6.05 eV per atom. On the same structure as the RPA, exact exchange alone gives 3.8 eV per atom."], "on_the_method": {"uncertainty_of_the_calculation": {"formation energy": "0.03 eV per atom", "cohesive energy": "0.05 eV per atom"}}}, "run_times": {"this_calculation": ["Choice of k-meshes: 2 s on 4 vCPUs (Intel Xeon).", "VASP, r²SCAN ground state, 4 runs (20 atoms): from 34 s (4 k-points) to 6.3 min (6×6×6 k-mesh) on 16 vCPUs, summing to 8.6 min.", "VASP, RPA@r²SCAN total energy with its ground state (20 atoms, 4 k-points, 540 eV cutoff, all bands, 360 eV response cutoff): 2.7 h on 32 vCPUs (AMD EPYC).", "VASP, RPA@r²SCAN total energy at reduced cutoffs with its ground state (20 atoms, 4 k-points, 400 eV cutoff, bands to 220 eV, 150 eV response cutoff): 11 min on 16 vCPUs (Intel Xeon).", "VASP, RPA@r²SCAN total energy at reduced cutoffs with its ground state, 2 runs (20 atoms, 400 eV cutoff, bands to 220 eV, 150 eV response cutoff): 16 min (2×2×2 k-mesh) and 38 min (18 k-points) on 32 vCPUs (AMD EPYC).", "Together these used 120 vCPU-hours."]}}